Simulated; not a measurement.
{"formula": "Na4Ni3Sb2O10", "space_group": "C2/m", "property": "Bader charges", "method": {"name": "r²SCAN+U (U = 2.4 eV on Ni), with Bader's analysis of the density", "program": "our DFT code", "known_error": "In our tests on over 100 crystals, our DFT code's and VASP's mean charges of an element differed by 0.01 e in the median, and by about 0.3 e at most, in perchlorates, where our DFT code's match a calculation with all the electrons."}, "notes": ["A Bader charge is not an oxidation state: in a salt it's usually smaller, and in an alloy it also counts how the atoms share the space.", "Our own script averages the atoms' charges, and gives any maximum of the density on a bond between two like atoms of a non-metal or metalloid to those atoms.", "The values leave out spin–orbit coupling.", "The remaining notes are on the crystal's structure and ground state.", "In our tests on oxides of divalent Mn or Ni, the gap in r²SCAN with a U was mostly too narrow, by up to 1.8 eV.", "r²SCAN+U can choose the wrong magnetic order, or give one to a crystal that really has none."], "values": {"mean_charges_e": {"Na": 0.88, "Ni": 1.28, "Sb": 2.96, "O": -1.33}, "mean_basin_volumes_Å3": {"Na": 7.9, "Ni": 9.1, "Sb": 9.2, "O": 14.0}}, "structure": {"cell": {"a": 5.265, "b": 15.297, "c": 5.646, "beta": 107.07}, "sites": [["Na", "4g", 0, 0.0941, 0], ["Na", "4g", 0, 0.3001, 0], ["Ni", "2c", 0, 0, 0.5], ["Ni", "4h", 0, 0.1998, 0.5], ["Sb", "4h", 0, 0.3969, 0.5], ["O", "4i", 0.2807, 0, 0.3052], ["O", "8j", 0.228, 0.3054, 0.7089], ["O", "8j", 0.2427, 0.1017, 0.6936]], "relaxed_in": "r²SCAN+U (U = 2.4 eV on Ni)", "starting_structure": "a calculated one from the Materials Project"}, "ground_state": {"method": "r²SCAN+U", "program": "our DFT code", "energy_above_hull_meV_per_atom": 18, "magnetic_order": "antiferromagnetic"}, "run_times": {"this_property": ["Our DFT code, r²SCAN+U single point with Bader charges (38 atoms, 120 k-points, spin-polarised): 3.4 min on 16 vCPUs (Intel Xeon)."]}}